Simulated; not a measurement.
{"formula": "Ta4Co2C", "space_group": "Fd-3m", "property": "magnetic moments under pressure", "method": {"name": "r²SCAN, from cells of slightly less and more volume with the shape and atoms relaxed, at 0 K", "program": "dft", "known_error": "In our tests of r²SCAN on three strongly magnetic metals, the net moment's fall with pressure was within 12% of the measured one in two of them, but three times too small in YFe₂, and in 29 crystals whose d ln m/d ln V was 1 or more, another meta-GGA found no magnetic order in half, and typically differed by a factor of two in the rest."}, "notes": ["The values leave out spin–orbit coupling.", "The remaining notes are on the crystal's structure and ground state.", "r²SCAN puts the magnetic metals Cr, Fe and Co too low in energy beside many of their compounds, so one that has been made can seem unstable, most of all where that element is among its competing phases.", "r²SCAN can give a metal moments that are too large, or that the real one lacks, and can choose the wrong order."], "structure": {"origin_choice": 2, "cell": {"a": 11.626}, "sites": [["Ta", "16c", 0, 0, 0], ["Ta", "48f", 0.4389, 0.125, 0.125], ["Co", "32e", 0.2074, 0.2074, 0.2074], ["C", "16d", 0.5, 0.5, 0.5]], "relaxed_in": "r²SCAN", "starting_structure": "a calculated one from the Materials Project"}, "values": {"log_moment_slope_with_log_volume": 1.85, "hydrostatic_bulk_modulus_GPa": 246}, "ground_state": {"method": "r²SCAN", "program": "dft", "energy_above_hull_meV_per_atom": 22, "magnetic_order": "ferromagnetic"}, "notes_on_the_results": {"notes": ["With 2% less and more volume (steps of 0.02 in ln V), and the shape and atoms relaxed, in the same magnetic order, the pressure changes by +5.12 and −4.71 GPa, which is a bulk modulus of 246 GPa.", "The integral of the spin density's size, which is 0.58 μB per atom, changes by −3.85% when squeezed and by +3.54% when stretched, so d ln m/d ln V is 1.85. The net moment changes by −0.090 and +0.078 μB per formula unit."]}, "run_times": {"this_property": ["r²SCAN relaxation in a fixed cell, 3 runs (28 atoms, 6×6×6 k-mesh, spin-polarised): from 31 s (2 steps) to 41 s (3 steps) on 16 vCPUs (AMD EPYC), summing to 1.9 min."]}}